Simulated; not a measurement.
{"formula": "VFeRuZn", "space_group": "F-43m", "property": "Mössbauer parameters", "of": {"nucleus": "99Ru"}, "method": {"name": "r²SCAN", "program": "dft", "known_error": "In our tests its isomer shifts missed 11 measured ones by 0.06 mm/s on average, of a range of 1.9."}, "notes": ["The parameters are for atoms at rest. Velocities are for the γ ray of 89.4 keV. The coupling is eQVzz, for the excited level's tabulated quadrupole moment Q of +231 mb (Stone, IAEA, INDC(NDS)-0833, 2021).", "The hyperfine field rests on the calculated magnetic order, leaves out its orbital and dipolar parts, which can be as large, and isn't given as a value. In our tests on two oxides, with parallel spins, it was 0.9 and 2.9 times the measured one.", "The isomer shift is against Ru metal, from the density at the nucleus by a straight line that is fitted to the measured shifts of 11 sites. Four of those are complex ions, which we calculated in salts of our own choice. We haven't compared this nucleus's calculated couplings with measured ones.", "The gradients are those of the magnetic state, whose order, uneven filling of the orbitals or slight distortion can give a site a gradient or an asymmetry that the structure's symmetry forbids.", "The remaining notes are on the crystal's structure and ground state.", "r²SCAN puts the magnetic metals Cr, Fe and Co too low in energy beside many of their compounds, so one that has been made can seem unstable, most of all where that element is among its competing phases.", "r²SCAN can give a metal moments that are too large, or that the real one lacks, and can choose the wrong order."], "caution": "The crystal's structure or ground state is in some doubt; see the notes after the results.", "structure": {"cell": {"a": 5.895}, "sites": [["V", "4a", 0, 0, 0], ["Fe", "4c", 0.25, 0.25, 0.25], ["Ru", "4d", 0.75, 0.75, 0.75], ["Zn", "4b", 0.5, 0.5, 0.5]], "relaxed_in": "r²SCAN", "starting_structure": "a calculated one from the Open Quantum Materials Database"}, "values": {"sites": {"Ru": {"isomer_shift_mm_per_s": -0.11, "quadrupole_coupling_mm_per_s": -0.12, "Vzz_1e21_V_per_m2": -1.57, "asymmetry": 0, "Vzz_axis": "along ⟨111⟩ (along its bonds to V and Zn)", "contact_hyperfine_field_T": null}}}, "ground_state": {"method": "r²SCAN", "program": "dft", "energy_above_hull_meV_per_atom": 138, "magnetic_order": "antiferromagnetic"}, "notes_on_the_results": {"notes": ["At Ru the calculation gives a contact hyperfine field of size 4.1 T.", "By Löwdin's projections, Ru's d orbitals hold 7.62 electrons, and dxy + dx²−y² − (dxz + dyz)/2 − dz² is −0.03, with z along the axis of Vzz. These counts move charge from anions to cations, so they compare only between sites with like neighbours, and to about 0.03 electron. A positive imbalance makes Vzz more positive, but uneven p orbitals, which aren't counted, often outweigh it.", "The structure's symmetry would allow no gradient at Ru, but the magnetic order, or a distortion too slight to be shown, breaks that symmetry.", "The remaining notes are on the crystal's structure and ground state.", "In its magnetic order, a distortion strains the crystal by up to 0.3% and shifts atoms by up to 0.03 Å, which is averaged out in the structure that is given."]}, "run_times": {"this_property": ["r²SCAN single point with electric field gradients, 2 runs (8 atoms, spin-polarised): 66 s (4,000 k-points) and 1.8 min (2,048 k-points) on 16 vCPUs.", "r²SCAN single point (8 atoms, 2,048 k-points, spin-polarised): 43 s on 16 vCPUs (AMD EPYC).", "Together these used 57 vCPU-minutes."]}}